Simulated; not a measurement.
{"material": "amorphous SiO₂/largely crystalline HfO₂ with an oxide layer of 50% Dy and 50% Hg", "family": "dipole layers between amorphous silica and largely crystalline hafnia", "design": {"dopant": "Hg", "codopant": "Dy", "share": 50}, "added_cations_1e14_per_cm2": {"Dy": 3.63, "Hg": 3.63}, "method": "Learned potentials made this structure. NEP89 quenched the two films, and PET-MAD relaxed them, and then, with every mass set to 25 u, melted the middle of the stack at 5000 K, held it at 3200 K for 4.5 ps, cooled it to 1400 K in 9 ps and then to 100 K, and relaxed it. r²SCAN in our DFT code at 500 eV (PAW, Γ point, dipole correction) then relaxed it for up to 12 steps, towards 0.12 eV/Å. Atoms tagged 0 stayed where the potentials put them, and those tagged 2 moved as one body. The undoped stacks' and crystalline oxides' values were calculated beforehand in our DFT code, with the same PAW files. A threshold shift is the vacuum step of a blank, which is the same stack with a layer of HfO₂, less this stack's. The learned potential is poor for open 4f shells, so it melted Y in place of Dy, and only the DFT relaxation tells the two apart. There Dy is trivalent, with its 4f electrons held in the core, so their levels are left out of the gap.", "check_against_measurements": "This method missed its check: for six elements, differences between mean shifts were 0.32 V off, where 0.25 was allowed and predicting no change gives 0.44. That supports a large change's direction, and not its size. The other quantities are unchecked. Measured with Dy alone, in other stacks: about −0.25 V from a 1 nm cap, of which an unknown share reached the interface (Van Elshocht et al., Journal of Vacuum Science and Technology B 27, 209, 2009). No measured shift was compared for Hg.", "limits": "There is no silicon channel, gate metal or fixed charge, and the layer was put at the interface by hand. The potentials have no explicit long-range electrostatics. PET-MAD's energies favour large dipoles more than r²SCAN's do, so it probably exaggerates differences between layers. The slab's free faces can set its gap. The melt's height is fixed by an assumed volume for each oxide, which the added thickness mostly repeats.", "note": "This is one small glass. Its step scatters from glass to glass by 0.6 to 1.2 V, depending on the layer, so only the mean of many is a prediction. A state's shares are as our DFT code divides it among the atoms, and another division would give other shares.", "caution": "Some of these results are doubtful; see the notes after them.", "zero_of_the_shifts": "The blank only adds HfO₂ to HfO₂, which should shift nothing, yet its vacuum step lies 0.26 ± 0.05 V from that of the stack with no layer, for an unknown cause. So the zero of these shifts is unsure by about that much, and those from the blank were mostly more negative than the measured ones.", "r2SCAN": {"vacuum_step_hafnia_less_silica_eV": -0.34, "slab_gap_eV": 2.827, "highest_filled_state_shares": {"O": 0.96, "Si": 0.0, "Hf": 0.04, "Hg": 0.0, "Dy": 0.0}, "lowest_empty_state_shares": {"O": 0.52, "Si": 0.04, "Hf": 0.02, "Hg": 0.4, "Dy": 0.02}, "threshold_shift_V": -1.043, "largest_force_left_eV_per_angstrom": 0.668, "dopants": {"Dy": {"effective_coordination_number": 5.21, "oxygen_bond_angstrom": 2.273, "share_of_its_oxygens_on_Si": 0.21, "share_of_its_oxygens_on_Hf": 0.79}, "Hg": {"effective_coordination_number": 2.19, "oxygen_bond_angstrom": 2.051, "share_of_its_oxygens_on_Si": 0.5, "share_of_its_oxygens_on_Hf": 0.38}}, "Si_O_Si_bridges": 44, "oxygens_on_one_Si": 9, "O_O_bonds": 0}, "structure_from_the_learned_potentials": {"cell_angstrom": [10.5, 10.5, 29.0], "elements": "O O O O O O O O Si O Si O O O Si O Si O O Si O Si O O Si Si Si O O O Si O O O Si O Si O O O Si O O O O O O O O Si Si Si Si O Si O O O O Si O O Si O Si O Si O O O Si Si Hf O O Hf Hf O O O O Hf O O O O O Hf O Hf O O O O Hf O O Hf O Hf O Hf O O O O O O Hf O O O O Hf Hf Hf O Hf O O Hf O O O Hf O Hf O O O Hf Hf O O Hf O Hf O O O Hf O Hf O Hg O O O Hg O O Hg Dy Dy O O Dy Hg Dy O O O", "tags": "001010101101101100101000000111100101010101101000101000101111001110101011212122221212212111121121211212122211222212112122112122122122112111121211111111111111111111", "positions_angstrom": [[5.346, 7.885, 5.395], [6.791, 5.822, 5.796], [5.789, 0.246, 9.933], [0.037, 2.566, 6.611], [5.885, 6.43, 11.538], [3.437, 4.273, 8.03], [9.834, 4.807, 9.699], [1.665, 0.792, 5.643], [2.206, 10.215, 11.018], [7.452, 2.258, 10.086], [1.586, 2.216, 6.405], [7.187, 5.179, 9.649], [0.666, 0.251, 11.152], [2.336, 8.826, 7.141], [7.331, 0.738, 9.462], [2.002, 3.615, 10.06], [7.77, 0.373, 6.244], [4.191, 5.452, 5.771], [6.834, 10.057, 13.809], [1.474, 7.513, 7.618], [4.517, 9.243, 14.563], [8.383, 5.905, 6.065], [7.542, 0.557, 7.839], [5.347, 9.317, 7.591], [9.937, 8.491, 5.855], [5.214, 8.133, 8.706], [2.143, 9.734, 5.78], [0.564, 5.231, 11.817], [3.513, 0.56, 11.682], [4.067, 8.085, 9.8], [9.56, 0.316, 11.485], [5.153, 6.782, 7.791], [8.458, 3.424, 7.93], [2.919, 10.429, 9.532], [2.932, 2.97, 8.845], [6.556, 2.635, 12.567], [5.375, 6.476, 6.194], [9.054, 9.586, 15.337], [8.534, 5.994, 7.69], [2.153, 8.63, 11.415], [9.028, 3.075, 6.432], [5.326, 1.497, 14.869], [2.888, 6.025, 11.023], [8.937, 9.77, 5.944], [8.64, 6.67, 11.166], [9.098, 7.178, 5.318], [3.725, 9.862, 5.339], [1.899, 6.135, 6.838], [8.555, 10.421, 10.246], [8.52, 4.809, 8.8], [7.073, 6.607, 10.451], [2.922, 4.879, 6.599], [5.168, 9.394, 5.963], [10.449, 7.977, 7.309], [8.362, 10.469, 14.152], [0.84, 8.941, 5.076], [6.656, 7.891, 9.52], [9.104, 1.778, 11.991], [9.288, 9.932, 12.858], [2.056, 4.652, 11.348], [6.382, 10.398, 5.53], [2.355, 1.893, 7.791], [2.692, 7.479, 10.382], [4.184, 2.256, 9.612], [5.589, 10.399, 14.886], [8.192, 1.866, 5.736], [4.239, 0.731, 10.163], [2.261, 3.598, 5.807], [1.605, 7.315, 9.201], [8.988, 4.465, 5.58], [9.554, 5.264, 11.229], [7.836, 2.748, 11.619], [3.928, 2.403, 23.499], [7.034, 6.204, 18.108], [2.639, 4.156, 23.869], [5.443, 7.408, 18.914], [1.263, 4.155, 22.399], [0.141, 9.406, 22.102], [7.92, 5.898, 21.908], [7.915, 9.4, 21.908], [3.487, 3.395, 16.681], [3.925, 9.403, 23.5], [1.19, 6.043, 18.141], [5.394, 5.904, 22.101], [5.079, 7.653, 23.92], [1.385, 4.105, 20.282], [2.667, 9.404, 21.916], [6.86, 2.157, 16.112], [9.572, 9.645, 18.133], [5.313, 0.133, 18.317], [1.617, 8.267, 15.097], [7.885, 7.652, 23.86], [9.174, 3.892, 19.562], [4.101, 5.874, 18.907], [1.262, 7.656, 22.401], [1.422, 0.995, 15.754], [2.634, 0.654, 23.871], [2.524, 9.732, 19.721], [1.574, 7.711, 20.214], [3.931, 5.903, 23.497], [6.642, 0.648, 20.135], [6.514, 4.155, 22.394], [7.773, 7.153, 14.84], [10.325, 7.656, 23.924], [5.081, 4.154, 23.922], [2.637, 7.656, 23.872], [0.923, 2.095, 18.022], [3.476, 0.888, 18.967], [9.173, 9.403, 23.492], [2.67, 5.907, 21.916], [0.143, 2.406, 22.103], [5.389, 9.406, 22.104], [6.709, 4.194, 20.202], [9.175, 2.404, 23.492], [3.333, 8.53, 16.027], [2.706, 1.633, 17.051], [5.077, 0.655, 23.924], [7.539, 2.455, 19.444], [7.884, 0.656, 23.857], [10.324, 0.654, 23.921], [0.239, 7.814, 18.223], [10.283, 5.476, 14.501], [7.886, 4.157, 23.87], [9.244, 7.542, 19.623], [6.506, 0.655, 22.392], [7.917, 2.412, 21.909], [8.371, 9.666, 19.801], [0.146, 5.906, 22.108], [10.328, 4.153, 23.923], [1.188, 0.632, 20.331], [1.26, 0.655, 22.399], [9.175, 5.902, 23.495], [9.116, 1.123, 19.859], [3.506, 6.346, 15.686], [6.509, 7.655, 22.391], [9.687, 7.332, 16.637], [2.272, 5.819, 19.725], [4.407, 9.036, 19.46], [3.941, 10.43, 16.763], [2.669, 2.401, 21.917], [8.08, 5.755, 19.794], [5.391, 2.406, 22.103], [0.218, 2.452, 19.787], [6.645, 4.132, 15.814], [6.608, 6.899, 13.304], [5.181, 7.762, 16.955], [6.477, 10.355, 16.343], [6.868, 9.171, 18.577], [8.548, 4.807, 15.328], [2.763, 3.951, 12.626], [8.385, 2.185, 17.484], [1.735, 5.474, 15.19], [4.788, 5.047, 16.84], [7.635, 8.261, 16.697], [8.437, 1.451, 14.842], [6.747, 7.37, 20.396], [10.162, 7.778, 14.556], [4.665, 3.285, 12.572], [10.016, 0.841, 16.664], [5.933, 2.075, 17.977], [1.949, 8.961, 17.908], [8.527, 4.206, 11.899]]}, "structure_after_r2SCAN": {"cell_angstrom": [10.5, 10.5, 29.0], "elements": "O O O O O O O O Si O Si O O O Si O Si O O Si O Si O O Si Si Si O O O Si O O O Si O Si O O O Si O O O O O O O O Si Si Si Si O Si O O O O Si O O Si O Si O Si O O O Si Si Hf O O Hf Hf O O O O Hf O O O O O Hf O Hf O O O O Hf O O Hf O Hf O Hf O O O O O O Hf O O O O Hf Hf Hf O Hf O O Hf O O O Hf O Hf O O O Hf Hf O O Hf O Hf O O O Hf O Hf O Hg O O O Hg O O Hg Dy Dy O O Dy Hg Dy O O O", "tags": "001010101101101100101000000111100101010101101000101000101111001110101011212122221212212111121121211212122211222212112122112122122122112111121211111111111111111111", "positions_angstrom": [[5.346, 7.885, 5.395], [6.791, 5.822, 5.796], [5.771, 0.21, 9.905], [0.037, 2.566, 6.611], [5.983, 6.321, 11.723], [3.437, 4.273, 8.03], [9.876, 4.816, 9.659], [1.665, 0.792, 5.643], [2.193, 10.224, 10.961], [7.521, 2.121, 10.139], [1.586, 2.216, 6.405], [7.201, 5.136, 9.669], [0.659, 0.267, 11.026], [2.336, 8.826, 7.141], [7.346, 0.64, 9.465], [1.974, 3.612, 10.037], [7.77, 0.373, 6.244], [4.191, 5.452, 5.771], [7.503, 8.402, 13.929], [1.474, 7.513, 7.618], [5.331, 7.414, 14.502], [8.383, 5.905, 6.065], [7.542, 0.557, 7.839], [5.347, 9.317, 7.591], [9.937, 8.491, 5.855], [5.214, 8.133, 8.706], [2.143, 9.734, 5.78], [0.568, 5.18, 11.912], [3.483, 0.571, 11.643], [4.047, 8.061, 9.769], [9.569, 0.015, 11.444], [5.153, 6.782, 7.791], [8.458, 3.424, 7.93], [2.939, 10.416, 9.478], [2.932, 2.97, 8.845], [6.615, 2.59, 12.616], [5.375, 6.476, 6.194], [10.001, 7.857, 14.769], [8.534, 5.994, 7.69], [2.153, 8.648, 11.383], [9.028, 3.075, 6.432], [6.159, -0.186, 14.948], [2.844, 6.028, 11.021], [8.937, 9.77, 5.944], [8.644, 6.507, 11.223], [9.098, 7.178, 5.318], [3.725, 9.862, 5.339], [1.899, 6.135, 6.838], [8.555, 10.263, 10.164], [8.52, 4.809, 8.8], [7.052, 6.534, 10.552], [2.922, 4.879, 6.599], [5.168, 9.394, 5.963], [10.449, 7.977, 7.309], [9.034, 8.922, 13.975], [0.84, 8.941, 5.076], [6.606, 7.812, 9.599], [8.966, 1.344, 12.179], [9.554, 9.257, 12.455], [2.084, 4.626, 11.323], [6.382, 10.398, 5.53], [2.355, 1.893, 7.791], [2.679, 7.488, 10.376], [4.187, 2.259, 9.608], [6.226, 8.682, 15.11], [8.192, 1.866, 5.736], [4.232, 0.722, 10.142], [2.261, 3.598, 5.807], [1.593, 7.304, 9.195], [8.988, 4.465, 5.58], [9.567, 5.144, 11.211], [7.916, 2.504, 11.684], [4.866, 0.571, 23.379], [7.957, 4.424, 17.988], [3.577, 2.324, 23.749], [6.374, 5.598, 18.809], [2.201, 2.323, 22.279], [1.079, 7.573, 21.982], [8.858, 4.066, 21.788], [8.853, 7.568, 21.788], [4.247, 1.685, 16.592], [4.863, 7.571, 23.379], [2.064, 4.247, 18.01], [6.332, 4.072, 21.981], [6.017, 5.821, 23.8], [2.302, 2.266, 20.146], [3.605, 7.571, 21.796], [7.7, 0.415, 16.145], [10.418, 7.844, 17.902], [6.254, -1.647, 18.293], [2.435, 6.398, 15.031], [8.823, 5.82, 23.74], [10.095, 2.07, 19.484], [4.972, 4.096, 18.823], [2.2, 5.824, 22.281], [2.345, -0.828, 15.593], [3.572, -1.179, 23.75], [3.435, 7.871, 19.607], [2.493, 5.908, 20.07], [4.869, 4.071, 23.377], [7.562, -1.207, 20.013], [7.452, 2.323, 22.274], [8.584, 5.323, 14.648], [11.264, 5.824, 23.804], [6.019, 2.322, 23.801], [3.575, 5.824, 23.752], [1.811, 0.236, 17.878], [4.342, -1.0, 18.732], [10.112, 7.571, 23.372], [3.609, 4.075, 21.795], [1.081, 0.574, 21.983], [6.328, 7.573, 21.984], [7.631, 2.404, 20.078], [10.113, 0.572, 23.372], [4.147, 6.654, 15.939], [3.604, -0.153, 16.878], [6.015, -1.178, 23.803], [8.468, 0.637, 19.393], [8.822, -1.176, 23.736], [11.262, -1.178, 23.8], [1.118, 6.029, 18.041], [11.129, 3.532, 14.548], [8.824, 2.325, 23.749], [10.183, 5.764, 19.48], [7.445, -1.177, 22.271], [8.855, 0.58, 21.788], [9.288, 7.821, 19.663], [1.084, 4.074, 21.988], [11.266, 2.321, 23.802], [2.13, -1.208, 20.202], [2.198, -1.177, 22.279], [10.113, 4.07, 23.374], [10.045, -0.74, 19.778], [4.343, 4.511, 15.586], [7.447, 5.823, 22.27], [10.514, 5.556, 16.491], [3.15, 3.997, 19.606], [5.324, 7.226, 19.352], [4.998, 8.679, 16.485], [3.607, 0.569, 21.797], [9.002, 3.926, 19.675], [6.329, 0.573, 21.983], [1.137, 0.601, 19.658], [7.476, 2.38, 15.833], [6.988, 5.865, 13.453], [6.042, 5.905, 16.845], [7.372, 8.596, 16.409], [7.768, 7.291, 18.491], [9.325, 3.034, 15.268], [2.855, 3.899, 12.532], [9.277, 0.369, 17.482], [2.504, 3.599, 15.368], [5.647, 3.282, 16.772], [8.492, 6.468, 16.516], [9.227, -0.231, 14.892], [7.677, 5.522, 20.284], [11.013, 5.847, 14.398], [4.778, 3.332, 12.52], [10.888, -0.942, 16.466], [6.784, 0.332, 18.001], [2.895, 7.145, 17.74], [8.753, 3.896, 11.829]]}, "notes_on_the_results": {"known_limit": "Where our DFT code holds a lanthanide's 4f shell in the core, it uses pslibrary's PAW files with an added f projector. That projector was set by agreement with VASP, so a repeat in VASP isn't wholly independent. "}, "run_times": ["melt and quench of 2 cells with the learned potential PET-MAD, 64 runs (162 atoms): 2,277 to 5,205 s each on 4 vCPUs (AMD EPYC, Intel Xeon).", "r²SCAN relaxation in our DFT code, 122 runs (162 atoms): 187 to 1,549 s each on 16 vCPUs (AMD EPYC, Intel Xeon).", "HSE06 single point in our DFT code, 3 runs (162 atoms): 560 to 1,473 s each on 16 vCPUs (AMD EPYC, Intel Xeon)."]}